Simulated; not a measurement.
{"formula": "La2MgCo", "space_group": "C2/m", "property": "optical response and colour of a metal", "method": {"name": "r²SCAN", "program": "dft", "known_error": "In our tests on 21 metals, its reflectance near 633 nm missed the measured one by 4 percentage points in the median, but by 19 to 28 in copper, TiN and AuAl₂, and in an earlier test by 38 in VN."}, "notes": ["The spectrum is that of independent particles, without local fields or spin–orbit coupling. The free electrons' damping isn't calculated, but taken as 0.1 eV. The transitions between bands are smeared by 0.1 eV, and their lifetimes, which would smooth peaks and dips, are left out.", "A reflectance is a flat surface's at normal incidence, and the colour is that of its mirror reflection in daylight. They and ε are means over polarisations. The film is free-standing and has that mean ε, and the sunlight is AM1.5G. The sphere is far smaller than the wavelength, and a value for a range is a mean over photon energy.", "r²SCAN misplaces the f levels of La, so the transitions from or to them are unreliable.", "The lowest plasmon is taken as the first energy at which ε₁ rises through zero with an ε₂ under 2, or under 5 if that zero is sharp. The strongest peak of energy loss can lie far higher. Over 8 eV ε₁ often grazes zero, so the plasmon can be many eV wide, and another zero could have counted. Its energy hasn't been tested against measurement.", "The remaining notes are on the crystal's structure and ground state.", "r²SCAN puts the magnetic metals Cr, Fe and Co too low in energy beside many of their compounds, so one that has been made can seem unstable, most of all where that element is among its competing phases."], "caution": "The crystal's structure or ground state is in some doubt; see the notes after the results.", "structure": {"cell": {"a": 17.212, "b": 3.813, "c": 7.38, "beta": 113.1}, "sites": [["La", "4i", 0.137, 0, 0.1162], ["La", "4i", 0.1616, 0, 0.6527], ["Mg", "4i", 0.4892, 0, 0.2682], ["Co", "4i", 0.3144, 0, 0.0755]], "relaxed_in": "r²SCAN", "starting_structure": "a calculated one from the Alexandria database"}, "values": {"unscreened_plasma_energy_of_free_electrons_eV": 2.47, "least_unscreened_plasma_energy_over_polarisations_eV": 2.16, "polarisation_of_plasmon_and_onset": "in the direction in which the crystal conducts best", "lowest_plasmon_eV": 11.27, "interband_onset_eV": null, "reflectance_percent": {"450 nm": 55, "550 nm": 54, "633 nm": 55, "650 nm": 56}, "permittivity_at_633_nm": {"ε1": -3.2, "ε2": 18}, "interband_ε2": {"0.5 eV": 84, "0.75 eV": 49, "1 eV": 36, "1.25 eV": 28, "1.5 eV": 23, "2 eV": 17, "3 eV": 11, "5 eV": 4.9}, "plasmonic_quality_−ε1/ε2_at_633_nm": 0.18, "colour_CIELAB": {"L*": 79, "a*": 1, "b*": 0, "C*": 1}, "sunlight_absorbed_by_an_opaque_piece_percent": 40, "daylight_through_a_10_nm_film_percent": 27, "width_of_hyperbolic_range_eV": 0.0, "absorption_of_a_small_sphere_in_water_um2_per_um3": {"400 to 700 nm": 19, "700 to 1350 nm": 5.7}, "mean_interband_ε2_from_800_to_2500_nm": 40}, "ground_state": {"method": "r²SCAN", "program": "dft", "energy_above_hull_meV_per_atom": 76, "magnetic_order": "none"}, "notes_on_the_results": {"notes": ["The free electrons' plasma energy is 2.47 eV (2.7 along b, 2.5 at 12° from c and 2.2 at 35° from a). The plasmon is given for light polarised in the direction in which the crystal conducts best. With the transitions between bands, the lowest plasmon lies at 11.27 eV, where that polarisation's ε₁ rises through zero and ε₂, with the free electrons' part, is 0.39.", "For light polarised in the direction in which the crystal conducts best, the ε₂ of the transitions between bands is already over 1 at 0.3 eV, the lowest energy that is looked at, so no onset is given. A clear window, in which it stays under 1 just above the plasmon, is looked for only where the plasmon lies under 5 eV.", "At 633 nm, by axis, ε is −7.2 + 21i along b, −3.4 + 14i nearly perpendicular to the bc plane and 0.90 + 18i at 4° from c. Depending on the polarisation, the reflectance runs from 52 to 62%, a contrast of 10 points.", "The absorption of a small sphere of it in water has no strong, clear peak between 0.5 and 5 eV, but rises to 99 μm² per μm³ by 5 eV. The sphere's plasmon needs ε₁ near −3.5 and a small ε₂.", "From 1.70 eV to 2.47 eV, ε₁ is negative for one polarisation and positive for another, and that is the widest of several such stretches. But to count as hyperbolic it has to be larger in size than ε₂ in both, and no such range is 0.05 eV wide. Within that stretch it comes nearest at 2.32 eV, where ε is −7.1 + 16i along b and 1.1 + 17i at 12° from c.", "The remaining notes are on the crystal's structure and ground state.", "Started from a learned potential's guess instead, DFT relaxes the crystal into another form, with space group C2/m and 28.38 Å³ per atom, which is 24 meV per atom lower.", "Another structure of this formula, one from Alexandria in space group C2/m too, with much the same sites, lies 23 meV per atom below the crystal."]}, "run_times": {"this_property": ["r²SCAN single point with independent-particle optics (8 atoms, 288 k-points, 119 empty bands, k·p interpolation between the k-points): 50 min on 4 vCPUs (AMD EPYC)."]}}